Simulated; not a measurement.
{"property": "core-level binding energies and their shifts (XPS)", "surface": "bare C54-TiSi₂(001)", "species": "CF (carbon monofluoride), adsorbed whole. Its C is bonded to 2 Si and 2 Ti of the surface.", "structure_from": "r²SCAN+rVV10 in our DFT code relaxed it, after a search with a learned potential. It's the lowest structure found in which the adsorbate stays whole, but the search also met a lower product of a reaction. In that functional it lies at -5.25 eV from the clean slab and the free adsorbate.", "series": ["Core levels after adsorption of CFx on bare C54-TiSi₂(001), changing the number of F", "Core levels after adsorption of CF on bare silicides and aluminides, changing the compound"], "slab": "The slab was cut from the bulk crystal, with 4 atomic layers. The lowest 2 are held at the bulk's places. Here its cell has 32 Ti, 64 Si, C and F in all, on 1.57 nm², which makes 0.64 of the added species per nm². This four-layer slab takes a slight (2×1) distortion, which is calculated and not a measured one. The clean face is metastable, as a rearranged form of a slab of 96 atoms lies about 1.1 eV lower in r²SCAN+rVV10.", "definition": "A binding energy is the energy that takes one electron out of that atom's core shell, with the other electrons relaxed and the nuclei held, as in the main line of an X-ray photoelectron spectrum (XPS). It counts from the Fermi level. For a shift from a gas, the clean face's work function is added. A shift is this line less the other, so that a positive one is a higher binding energy. Its initial-state part is the change in the depth of the shell's Kohn–Sham level without a hole, and its final-state part is the rest, which is negative where the hole is better screened. Satellites, multiplets and vibrations are left out.", "method": "Plane-wave PAW DFT in VASP 6.6.1, in r²SCAN, RPBE and PBEsol, all on that one structure, with a cutoff of 450 eV, real-space projectors, Gaussian smearing of 0.15 eV, a Γ-centred 3×3 mesh, and the Coulomb kernel cut off across the vacuum. The PAW files are Ti_sv, Si_GW, C and F. Each energy is the difference of two self-consistent total energies, with and without the hole (ΔSCF). The hole is spherical and has no spin, and the rest of the core is frozen. The runs have no spin. The electron goes to the Fermi level. Our own classical correction, for a charge and its mirror image with the calculated dipole, takes out the repulsion of the hole's periodic images. Charges are Bader's, from critic2, and count the hole's own. They're only a rough guide to a shift, since a hole makes its atom's basin swell, and the border between two atoms of one element moves easily. So a species' gain of Bader electrons overstates what the hole draws from the slab, most of all where its atom is bonded to the surface. A bond here is a distance within about 0.4 Å of the sum of two covalent radii.", "scale": "The calculation gives only differences, so each functional is made to match one measured line of each element, which no shift depends on: C 1s at 290.84 eV in CH4 gas (as given by Wang and Chong, 2025); F 1s at 694.31 eV in HF gas (as given by Beach, 1985); Ti 2p3/2 at 453.8 eV from the Fermi level in titanium (as given by the X-Ray Data Booklet); Si 2p3/2 at 107.1 eV in SiH4 gas (our estimate from the 107.3 eV that Ozaki et al., 2016 give for Si 2p, which we take for the doublet's centre).", "known_errors": "Our lab check was on faces of metals, clean and with atoms or small molecules. r²SCAN missed 19 measured shifts of the substrate's own top atoms by 0.07 eV on average, or 20% of their mean size (RPBE by 0.06 eV and PBEsol by 0.06 eV), and by 0.1 at most, and had the right sign in 15 of the 15 of 0.2 eV or more. It missed 34 binding energies by 0.20 eV on average, or 0.05% (RPBE by 0.26 eV and PBEsol by 0.27 eV), and by 0.7 at most. In a change of those from one species or surface to another it missed by 0.29 eV, or 23% of the changes' mean size. That met our own marks. It had no case like this one, with such a species on this sort of substrate, so these values' errors may be larger. The scale of Ti is set in a metallic crystal, and carries over to other materials less well. On such scales r²SCAN's binding energies of gases were off from measurements by -0.1 to +0.1 eV for Sn, -1.2 to -0.3 eV for Ti, -1.1 to -0.3 eV for Cr, +0.3 to +0.4 eV for Fe and +0.2 to +0.9 eV for Co (at most 0.3%), and no other element was tested. A distance between such a line and another element's has that error too, and shifts between like compounds should be surer. On the molecules by which we chose the PAW files, r²SCAN's shifts differed on average from those of all-electron PySCF, whose whole core relaxes, by 0.05 eV for C (1%; 10 molecules; 0.03 eV in the final-state part alone), 0.03 eV for F (3%; 8 molecules; 0.01 eV in the final-state part alone), 0.09 eV for Ti (3%; 3 molecules; 0.10 eV in the final-state part alone) and 0.18 eV for Si (7%; 6 molecules; 0.11 eV in the final-state part alone). In tests on Al, Cu or Ru, a line moved by 0.02 eV on average and 0.07 at most with the holes twice as far apart, at the same coverage (6 holes, in PBEsol); by 0.01 eV on average and 0.02 at most with a finer k-mesh (6 holes, in PBEsol); by 0.04 eV on average and 0.14 at most with a cutoff of 600 eV and exact projectors (6 holes, in r²SCAN). At the top of a tall species the holes' distance moved one by 0.11 eV. No thicker slab of a metal was tested. No shift of a surface species from a free molecule was checked against measurements, and such a one also has the error of the face's vacuum level. The lines are for this coverage, and include the field of the species in the other cells. In three PBEsol tests outside metals, a quarter of the coverage moved a line by 0.14 to 0.37 eV, or 14 to 27% of the species' change to the vacuum level. A line also depends on its structure: bonds 0.02 Å shorter moved one molecule's Hf 4f by 0.22 eV.", "substrate": {"about": "Its own lines are of a hole in a supercell of 108 atoms of the bulk crystal, at the slab's calculated lattice. The scales' crystals have lattices of their own, so even a pure metal's line can differ a little from the one that sets its scale.", "binding_energy_eV": {"Ti 2p3/2": {"r²SCAN": 453.35, "RPBE": 453.39, "PBEsol": 453.36}, "Si 2p3/2": {"r²SCAN": 98.97, "RPBE": 99.08, "PBEsol": 99.16}}, "clean_face's_work_function_eV": {"r²SCAN": 3.76, "RPBE": 3.66, "PBEsol": 3.84}, "work_function_with_the_species_in_r²SCAN_eV": 3.97}, "lines": [{"line": "C 1s", "atom": "C1", "which_is": "C in CF, bonded to F, and to 2 Si and 2 Ti of the surface", "atoms_like_it_with_itself": 1, "bond_lengths_ang": {"F": [1.4], "surface Si": [1.86, 1.86], "surface Ti": [2.45, 2.45]}, "height_over_the_clean_face's_outermost_heavy_atom_ang": 0.9, "binding_energy_eV": {"r²SCAN": 284.73, "RPBE": 284.74, "PBEsol": 284.95}, "shifts": [{"from": "free CH4's C bonded to 4 H", "eV": {"r²SCAN": -2.35, "RPBE": -2.44, "PBEsol": -2.04}, "initial-state_part_in_r²SCAN_eV": 2.34, "final-state_part_in_r²SCAN_eV": -4.69}], "in_r²SCAN": {"bader_charge_without_and_with_the_hole_e": [-1.29, -1.28], "species'_gain_of_bader_electrons_with_the_hole": 0.72, "correction_for_the_hole's_images_already_included_eV": 0.0}}, {"line": "F 1s", "atom": "F2", "which_is": "F in CF, bonded to C", "atoms_like_it_with_itself": 1, "bond_lengths_ang": {"C": [1.4]}, "height_over_the_clean_face's_outermost_heavy_atom_ang": 2.3, "binding_energy_eV": {"r²SCAN": 685.48, "RPBE": 685.45, "PBEsol": 685.51}, "shifts": [{"from": "free HF's F bonded to H", "eV": {"r²SCAN": -5.07, "RPBE": -5.2, "PBEsol": -4.96}, "initial-state_part_in_r²SCAN_eV": -0.12, "final-state_part_in_r²SCAN_eV": -4.95}], "in_r²SCAN": {"bader_charge_without_and_with_the_hole_e": [-0.66, 0.0], "species'_gain_of_bader_electrons_with_the_hole": 0.66, "correction_for_the_hole's_images_already_included_eV": -0.01}}, {"line": "Ti 2p3/2", "atom": "Ti3", "which_is": "surface Ti bonded to 8 Si, and to C of the species", "atoms_like_it_with_itself": 2, "bond_lengths_ang": {"Si": "2.47 to 2.83", "species C": [2.45]}, "height_over_the_clean_face's_outermost_heavy_atom_ang": -0.1, "binding_energy_eV": {"r²SCAN": 453.78, "RPBE": 453.79, "PBEsol": 453.76}, "shifts": [{"from": "the substrate's own line", "eV": {"r²SCAN": 0.43, "RPBE": 0.4, "PBEsol": 0.4}, "initial-state_part_in_r²SCAN_eV": 0.73, "final-state_part_in_r²SCAN_eV": -0.3}], "in_r²SCAN": {"bader_charge_without_and_with_the_hole_e": [1.26, 0.86], "range_of_the_like_atoms'_initial-state_shifts_from_this_one_eV": [0.0, 0.13], "correction_for_the_hole's_images_already_included_eV": 0.0}}, {"line": "Si 2p3/2", "atom": "Si4", "which_is": "surface Si bonded to 2 Si and 4 Ti, and to C of the species", "atoms_like_it_with_itself": 1, "bond_lengths_ang": {"Si": [2.47, 2.47], "Ti": [2.56, 2.64, 2.68, 2.82], "species C": [1.86]}, "height_over_the_clean_face's_outermost_heavy_atom_ang": -0.1, "binding_energy_eV": {"r²SCAN": 99.34, "RPBE": 99.4, "PBEsol": 99.49}, "shifts": [{"from": "the substrate's own line", "eV": {"r²SCAN": 0.36, "RPBE": 0.32, "PBEsol": 0.33}, "initial-state_part_in_r²SCAN_eV": 0.31, "final-state_part_in_r²SCAN_eV": 0.05}], "in_r²SCAN": {"bader_charge_without_and_with_the_hole_e": [0.24, -0.48], "correction_for_the_hole's_images_already_included_eV": 0.0}}, {"line": "Si 2p3/2", "atom": "Si5", "which_is": "surface Si bonded to 4 Ti and Si, and to C of the species", "atoms_like_it_with_itself": 1, "bond_lengths_ang": {"Ti": [2.54, 2.56, 2.8, 2.82], "Si": [2.58], "species C": [1.86]}, "height_over_the_clean_face's_outermost_heavy_atom_ang": 0.0, "binding_energy_eV": {"r²SCAN": 99.33, "RPBE": 99.39, "PBEsol": 99.47}, "shifts": [{"from": "the substrate's own line", "eV": {"r²SCAN": 0.35, "RPBE": 0.31, "PBEsol": 0.32}, "initial-state_part_in_r²SCAN_eV": 0.29, "final-state_part_in_r²SCAN_eV": 0.06}], "in_r²SCAN": {"bader_charge_without_and_with_the_hole_e": [0.29, -0.33], "correction_for_the_hole's_images_already_included_eV": 0.0}}], "agreement_of_the_functionals": {"shifts_whose_sign_they_agree_on": 5, "shifts_whose_sign_they_disagree_on": 0, "their_mean_span": "0.15 eV, or 9% of the shifts' mean size"}, "clean_face's_top_atoms'_binding_energies_in_r²SCAN_eV": ["Si bonded to 2 Si and 4 Ti, 0.1 Å deep: 99.04", "Ti bonded to 8 Si, 0.1 Å deep: 453.74", "Ti bonded to 10 Si, 2.2 Å deep: 453.35", "Ti bonded to 10 Si, 2.1 Å deep: 453.68", "Si bonded to 2 Si and 5 Ti, 2.2 Å deep: 99.11"], "structure": {"about": "In Å, with z along the outward normal. The atoms with lines are numbered, and the rest of the species and the slab's nearest atoms follow.", "cell_ang": [[12.547, 0.0, 0.0], [-1.763, 12.492, 0.0], [0.0, 0.0, 19.0]], "atoms": ["C1 0.00 0.00 0.00", "F2 0.01 0.06 1.40", "Ti3 -1.65 1.53 -0.97", "Si4 1.14 1.11 -0.97", "Si5 -1.11 -1.22 -0.86", "Ti 1.68 -1.51 -0.95", "Si 1.28 -0.19 -3.06", "Si -1.35 0.26 -3.07", "Si 3.60 0.87 -0.93", "Ti -0.49 -2.28 -3.08", "Ti 0.42 2.42 -3.04", "Ti -2.89 -3.05 -0.95", "Si -2.28 2.88 -3.08", "Si -0.07 -3.57 -0.89", "Si -2.60 3.96 -0.94", "Ti 2.64 3.28 -0.94", "Si -3.61 -0.36 -0.88", "Si -4.41 2.04 -0.88", "Si -0.07 3.89 -0.94", "Si 3.13 1.93 -3.08", "Si -3.26 -1.70 -3.06", "Ti -4.09 0.84 -3.10"]}, "run_times": ["the ground state of a slab in VASP, in PBEsol and then RPBE and then r²SCAN (98 atoms): 2,431 s on 16 vCPUs (AMD EPYC).", "a core hole of a slab in VASP, in PBEsol and then RPBE and then r²SCAN, 5 runs (98 atoms): 2,002 to 3,202 s each on 16 vCPUs (AMD EPYC, Intel Xeon)."]}